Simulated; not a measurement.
{"formula": "Sr3WO6", "space_group": "R-3", "property": "spin–orbit splittings at the band edges", "method": {"name": "r²SCAN with spin–orbit coupling", "program": "dft", "known_error": "In our tests on 11 semiconductors with no atom heavier than tellurium, r²SCAN's split-off energies were typically 5% under the measured ones (in Carrier and Wei, arXiv:cond-mat/0403409), while its gaps are usually too narrow, and its spin splittings have had only one test against measurement (Sakano et al., arXiv:1205.3005)."}, "notes": ["The bands, and so the gap, were made self-consistent with spin–orbit coupling, with no atom moved.", "The crystal has an inversion, which with time reversal keeps every level twofold, so no band's spins are split.", "Coordinates of k are in the reciprocal axes of the conventional cell.", "The remaining notes are on the crystal's structure and ground state.", "In a wide-gap oxide of Ti, V, Nb, Ta, Mo or W, the gap in r²SCAN is typically 0 to 15% below the measured edge of absorption, by our tests."], "structure": {"cell": {"a": 9.828, "c": 11.479}, "sites": [["Sr", "18f", 0.0403, 0.2696, 0.2061], ["W", "3a", 0, 0, 0], ["W", "3b", 0, 0, 0.5], ["O", "18f", 0.0256, 0.1707, 0.9013], ["O", "18f", 0.0259, 0.1764, 0.4071]], "relaxed_in": "r²SCAN", "starting_structure": "a calculated one from the Alexandria database"}, "values": {"r²SCAN_gap_without_the_coupling_eV": 3.69, "r²SCAN_gap_with_the_coupling_eV": 3.63, "valence_top_at": "near k = (0.29, 0.62, 0.04)", "conduction_bottom_at": "zone-boundary point k = (0.5, 0.5, 0)", "valence_spin_splitting_meV": 0, "valence_spin_splitting_coefficient_α_eV_Å": 0, "conduction_spin_splitting_meV": 0, "conduction_spin_splitting_coefficient_α_eV_Å": 0}, "ground_state": {"method": "r²SCAN", "program": "dft", "energy_above_hull_meV_per_atom": 22, "magnetic_order": "none"}, "notes_on_the_results": {"notes": ["Without the coupling, neither edge is a threefold level that lies clear of the other bands, so no split-off energy is given.", "The remaining notes are on the crystal's structure and ground state.", "The crystal lies 22 meV per atom above another structure of this formula, one from the Materials Project in space group P1."]}, "run_times": {"this_property": ["r²SCAN+SOC single point with band energies (20 atoms, 32 k-points, with a search for the band edges over many further k-points): 15 s on 16 vCPUs (AMD EPYC)."]}}